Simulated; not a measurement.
{"series": "Zn in place of Ga at the dislocations of GaSb", "what_changes": "the dislocation", "about": "These values are gathered from the members' own records, and the series may have further members that aren't given here. A pair of members is compared in the methods that have both. The methods disagree on it if two put it in opposite orders, each by more than any stated margin, and it's otherwise too close to tell if one is within that margin. Signs are counted likewise. A percentage is null where the mean size is within the margin. Agreement between methods doesn't show that they're right.", "quantities": [{"quantity": "the binding energy at the best place found, with the Fermi level at mid-gap unless a note says otherwise, in eV (positive for attraction)", "methods_and_checks": ["Plane-wave PAW DFT, on periodic arrays of dislocations 1 to 4 nm apart. r²SCAN relaxed the structures, and the other methods are single points. This kind of calculation missed its small check against measurements. In Si, r²SCAN binds neutral O 44% and neutral B 90% more strongly than measured, and neutral Au 53% more weakly, though measurements average over sites. A weaker check of sites, mostly against images of nitride alloys, passed with 9 of 10: in eight cases in GaN, AlN and diamond (four from one experiment) r²SCAN puts the solute on the observed side of the core, as its size alone would, and in GaN it picks the dislocation that gathers more Al, but not the one that gathers more Mg. Binding energies in other hosts, and the charge levels, are unchecked."], "members": [{"member": "90° Shockley partial (Ga core; double period)", "note": "Its charge is −1 at the core and −1 in the perfect crystal. Its record lists doubts.", "r²SCAN": -0.05, "HSE06": -0.04, "dielectric-dependent r²SCAN hybrid": -0.05}, {"member": "90° Shockley partial (Sb core; double period)", "note": "Its charge is −1 at the core and −1 in the perfect crystal. In r²SCAN the clean cell would itself take up charge at that Fermi level, so the neutral line isn't the true reference there. Its record lists other doubts.", "r²SCAN": 0.4}, {"member": "30° Shockley partial (Ga core)", "note": "Its charge is −1 at the core and −1 in the perfect crystal. Its record lists doubts.", "r²SCAN": 0.0, "HSE06": 0.02, "dielectric-dependent r²SCAN hybrid": 0.0}, {"member": "30° Shockley partial (Sb core)", "note": "Its charge is −1 at the core and −1 in the perfect crystal. Its record lists doubts.", "r²SCAN": 0.26, "HSE06": 0.29, "dielectric-dependent r²SCAN hybrid": 0.28}]}]}